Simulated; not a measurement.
{"formula": "C5H9DyN2O8", "space_group": "C222_1", "property": "relaxed structure and formation energy", "method": {"name": "r²SCAN+rVV10", "program": "our DFT code", "known_error": "On molecular and organic crystals with hydrogen in our tests, none with a Hubbard U, it put 14 formation energies 0.1 eV per atom below their measured enthalpies, and made volumes 5% too small, on average. Its competing phases and elements may have used one too. Put on one zero, their energies agreed within 0.13 meV per atom in nine of ten, but about one magnetic run in fifty ended in another state."}, "notes": ["The hull is built from a list of measured and predicted phases of these elements, in the same method. Most of those were relaxed by a learned potential and then loosely by DFT, which in a few left the potential's cell as it was.", "The formation energy leaves out zero-point energy, which matters with so much hydrogen, and in our tests those of compounds rich in N–H bonds lay 0.06 to 0.19 eV per atom below their measured enthalpies.", "An organic compound can lie far above the hull and still keep, since its bonds change only over high barriers.", "The groups are judged by their atoms' distances, and leave out bonds to metals.", "A label such as H1 counts that element's sites, in the structure's order.", "Another structure of this formula may hold other molecules, as an isomer does, and then isn't a form of the same compound.", "Dy is calculated as trivalent, with its 4f electrons held in the core, so their moment and levels are left out. Its PAW file is pslibrary's, regenerated with an added f projector that was set by agreement with VASP.", "Holding 4f in the core leaves false steps in formation energy from one lanthanide to the next. In our tests against measurement, and relative to La₂O₃, the sesquioxides in plain r²SCAN are bound too weakly by 0.4 eV for each Pr, 0.25 for Nd and 0.1 for Sm, and too strongly by up to 0.1 for Tb to Er and 0.2 for Tm. Gd's and Lu's, with 4f in the valence, are 0.15 and 0.2 too weak on that scale. The steps are smaller in alloys. The energy above the hull mostly cancels these steps. A frozen 4f shell overstates the lanthanides' contraction. In our r²SCAN tests against measured cells, insulators' volumes were typically 2% too large with Pr or Nd and 1 to 2% too small with Dy to Tm, against 0.5% too large with Y, La or Lu.", "The gap in r²SCAN+rVV10 is usually too narrow, but the 4f levels that are left out, above all Pr's and Tb's, can really lie inside a wide gap, and make the real one narrower still."], "structure": {"cell": {"a": 6.61, "b": 18.393, "c": 8.362}, "sites": [["N", "8c", 0.1403, 0.0603, 0.3335], ["H", "4a", 0.2559, 0, 0], ["H", "4b", 0, 0.1525, 0.25], ["H", "4b", 0, 0.813, 0.25], ["H", "8c", 0.1588, 0.0052, 0.3276], ["H", "8c", 0.1953, 0.2099, 0.0505], ["H", "8c", 0.2373, 0.0911, 0.3999], ["Dy", "4b", 0, 0.3568, 0.25], ["C", "4a", 0.4229, 0, 0], ["C", "4b", 0, 0.0933, 0.25], ["C", "4b", 0, 0.8728, 0.25], ["C", "8c", 0.2295, 0.2564, 0.9712], ["O", "8c", 0.0137, 0.4494, 0.0699], ["O", "8c", 0.1654, 0.0953, 0.7738], ["O", "8c", 0.1745, 0.3183, 0.0166], ["O", "8c", 0.1789, 0.256, 0.3426]], "relaxed_in": "r²SCAN+rVV10", "before_relaxation": {"source": "a measured one from the Crystallography Open Database", "space_group": "C222_1", "cell": {"a": 6.684, "b": 18.468, "c": 8.476}, "sites": [["N", "8c", 0.1374, 0.0629, 0.3322], ["H", "4a", 0.2868, 0, 0], ["H", "4b", 0, 0.145, 0.25], ["H", "4b", 0, 0.8249, 0.25], ["H", "8c", 0.1428, 0.0164, 0.3354], ["H", "8c", 0.2164, 0.2189, 0.0445], ["H", "8c", 0.2233, 0.0883, 0.3836], ["Dy", "4b", 0, 0.3574, 0.25], ["C", "4a", 0.426, 0, 0], ["C", "4b", 0, 0.0947, 0.25], ["C", "4b", 0, 0.8753, 0.25], ["C", "8c", 0.2356, 0.2572, 0.9749], ["O", "8c", 0.0121, 0.45, 0.0693], ["O", "8c", 0.1637, 0.0942, 0.7716], ["O", "8c", 0.1751, 0.3169, 0.0178], ["O", "8c", 0.1798, 0.2574, 0.3471]]}}, "values": {"formation_energy_eV_per_atom": -1.097, "energy_above_hull_meV_per_atom": 125, "band_gap_eV": 5.08, "gap_is_direct": false, "least_direct_gap_eV": 5.11, "density_g_per_cm3": 2.53, "volume_Å3_per_atom": 10.17, "magnetic_order_without_4f_moments": "none", "covalent_groups_of_non_metals_per_formula_unit": {"CH5N2": 1, "CHO2": 4}, "dimensions_of_bonding": 3, "is_polar": false, "nearest_neighbours_Å": {"N–H": 1.02, "H–C": 1.09, "C–O": 1.25, "Dy–O": 2.28}, "neighbours": {"N": "2 H at 1.02 Å (120° apart) and 1 C at 1.31 Å", "H1, H2, H3 and H5": "1 C at 1.09 to 1.11 Å", "H4 and H6": "1 N at 1.02 Å, facing 1 O at 2.02 to 2.03 Å (N–H···O 155 to 158°)", "Dy": "8 O at 2.28 to 2.39 Å [DyO₈ square antiprism]", "C1, C3 and C4": "1 H at 1.10 to 1.11 Å and 2 O at 1.25 to 1.26 Å (O–C–O 123 to 124°)", "C2": "1 H at 1.09 Å and 2 N at 1.31 Å (N–C–N 125°)", "O1, O2, O3 and O4": "1 C at 1.25 to 1.26 Å and 1 Dy at 2.28 to 2.39 Å"}, "lowest_mixture_of_other_formulas": [{"formula": "NH4HCO3", "space_group": "Pccn", "share_of_atoms": 0.4, "formation_energy_eV_per_atom": -0.965, "structure_is_from": "the Materials Project"}, {"formula": "Dy(CO3)(OH)", "space_group": "P2_12_12_1", "share_of_atoms": 0.28, "formation_energy_eV_per_atom": -2.412, "structure_is_by_analogy": true}, {"formula": "NH4CH2O2N", "space_group": "Ibam", "share_of_atoms": 0.22, "formation_energy_eV_per_atom": -0.731, "structure_is_from": "the Materials Project"}, {"formula": "C", "share_of_atoms": 0.1}], "energy_above_that_mixture_meV_per_atom": 125}, "measured": ["Measured at an unlisted temperature: a = 6.684 Å, b = 18.468 Å and c = 8.476 Å (Ma et al., Journal of Solid State Chemistry, 2013; COD 1562663). The relaxed volume is 2.8% smaller. In the measured cell, the relaxed fractional coordinates put every atom but H within 0.06 Å of its measured place, and every H within 0.25 Å. A measured place of H is often rough, above all where it was found with X-rays, which hardly see H and put it too near the atom that it is bonded to.", "Measured: volume 10.46 Å³/atom (296 K, diffraction)."], "notes_on_the_results": {"notes": ["DFT reaches this structure both by itself and after a learned potential has taken the relaxation's first steps. No distortion of lower symmetry was looked for, except any that an order of spins or orbitals brings, so the crystal may be unstable against one.", "The formation energy is relative to N₂ molecules, H₂ molecules, hcp Dy (taken without spin, though weak 5d moments would lower it by about 20 meV per atom), graphite and O₂ molecules.", "Another structure of this formula, one from the Materials Project in space group C2, lies 4 meV per atom above the crystal, which counts as a tie, and its volume is about 5% smaller.", "The relaxed crystal is itself among the listed phases, one from the Materials Project, and the Materials Project or the COD lists a sample in its space group.", "No moments survive from a start with parallel spins.", "The band gap is indirect, from Γ to the zone-boundary point k = (0.5, 0.5, 0). The least direct gap lies at a point near k = (0.4, 0.5, 0). Here k is in the reciprocal axes of the conventional cell."]}, "run_times": {"relaxation_and_ground_state": ["The learned potential PET-OMat, first guess at the structure, which DFT may not use (50 atoms): 22 s on 4 vCPUs (AMD EPYC).", "Our DFT code, r²SCAN+rVV10 single point, 2 runs (50 atoms, 24 k-points, spin-polarised): 23 to 25 s each on 16 vCPUs (AMD EPYC).", "Our DFT code, r²SCAN+rVV10 relaxation, 3 runs (50 atoms): from 22 s (3×3×3 k-mesh, 8 steps) to 37 s (24 k-points, 10 steps) on 16 vCPUs (AMD EPYC), summing to 85 s.", "Our DFT code, r²SCAN+rVV10 single point with band energies, 2 runs (50 atoms, 24 k-points): 21 s (bands at 33 k-points) and 28 s (bands at 49 k-points) on 16 vCPUs (AMD EPYC).", "Together these used 50 vCPU-minutes."]}}